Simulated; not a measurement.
{"material": "amorphous La₃₁Ge₂₇Ti₂₇Ta₁₅ oxide", "family": "optical oxide films and glasses", "design": {"base": "Ti", "second": "Ge", "second_percent": 27, "third": "Ta", "third_percent": 15, "fourth": "La", "fourth_percent": 31}, "nominal_atomic_percent": {"Ge": 9.25, "La": 10.62, "O": 65.75, "Ta": 5.14, "Ti": 9.25}, "method": "One cell of this glass, which learned potentials quenched from the melt and DFT then relaxed. One cell's values scatter about the glass's. Springs kept the hot anions from pairing. So fast a quench leaves more disorder than a real glass has, and the composition may really crystallise or unmix. VASP then calculated the cells in r²SCAN+rVV10 at one k-point, without spin. A cell counts as relaxed if no force is over 0.15 eV/Å. A learned potential proposes how the ions follow a strain or a field, and directions in which it slides are pinned. That can leave one cell's modulus a fifth too high. The moduli are Voigt's averages, an upper bound. Neighbours are counted within 1.32 times the cation's usual distance to its three nearest anions, and their means are over the cations. The mean bond length averages each kind of bond's median. The formation energy is from the elements' crystals and molecules, whose runs had their own cutoff and k-meshes, with no correction. The electrons' responses are plain r²SCAN's. The spectrum is of independent electrons on a finer mesh, with the empty bands raised by HSE06's shift. Tauc's line is fitted where α is 30,000 to 200,000 per cm, and no gap is given where it ends well below the cells' lowest transitions. The index is at 633 nm, from ε∞ in a finite field, with that spectrum's dispersion.", "check_against_measurements": {"summary": "Against measurements on dense films and bulk glasses of oxides and oxynitrides, this method's mean error, and its root-mean-square error in a change, were: density 1% low and 5% (45 cases); Young's modulus 18% low and 21% (29 cases); index 1% high and 3% (34 cases); dielectric constant κ 3% low and 37% (76 cases); Tauc gap 13% low and 23% (31 cases, and 1 with no value). Over amorphous materials of all sorts, they were 1% high and 2% for 50 bond lengths, and 1% high and 13% for 53 coordination numbers. No formation energy or thermal conductivity was compared.", "properties": {"density": {"bar": "met", "least_change_taken_as_resolved": "12%"}, "Young's modulus": {"bar": "missed, with an error in a change of 21% (23% among films), against a bar of 11% and 64% for predicting no change", "least_change_taken_as_resolved": "26%"}, "refractive index": {"bar": "missed, with an error in a change of 4.1% among films, against a bar of 3.5% and 19% for predicting no change", "least_change_taken_as_resolved": "7%"}, "dielectric constant κ": {"bar": "missed, with an error in a change of 37% (45% among films), against a bar of 15% and 90% for predicting no change", "least_change_taken_as_resolved": "57%"}, "Tauc gap": {"bar": "missed, with an error in a change of 23%, against a bar of 9% and 39% for predicting no change", "least_change_taken_as_resolved": "26%"}, "mean bond length": {"bar": "missed, with an error in a change of 2.7% among films, against a bar of 2% and 22% for predicting no change", "least_change_taken_as_resolved": "4%"}, "mean coordination number": {"bar": "missed, with an error in a change of 13% (15% among films), against a bar of 10% and 69% for predicting no change", "least_change_taken_as_resolved": "17%"}}}, "known_limit": "In the comparison with measurements, five of nine films with much La or Zr had a calculated κ of 1.6 to 1.8 times the measured one, though two of LaLuO₃ had a third too little. So a rise in κ that comes from adding either may not be real.", "atoms_in_the_cell": {"Ge": 9, "La": 10, "O": 66, "Ta": 6, "Ti": 9}, "density_g_per_cm3": 5.625, "youngs_modulus_gpa": 91.092, "mean_coordination": 5.912, "mean_bond_length_angstrom": 2.148, "formation_energy_ev_per_atom": -2.992, "bulk_modulus_gpa": 87.243, "shear_modulus_gpa": 34.349, "failures": [], "structure_from_the_learned_potential": {"cubic_cell_side_angstrom": 11.116, "positions_angstrom": {"Ge": [[9.619, 0.604, 4.253], [0.408, 4.518, 4.582], [6.898, 3.24, 7.997], [4.768, 0.742, 4.244], [6.438, 8.12, 0.178], [8.775, 8.07, 6.759], [0.246, 1.169, 1.752], [9.773, 3.784, 0.818], [4.239, 9.095, 5.535]], "La": [[2.141, 4.597, 7.742], [8.332, 5.436, 4.018], [1.153, 0.473, 9.658], [1.739, 0.919, 5.881], [7.603, 9.262, 3.687], [6.246, 4.27, 0.05], [2.387, 6.316, 3.105], [5.734, 9.114, 8.176], [1.154, 8.471, 7.637], [9.063, 6.157, 9.378]], "O": [[8.758, 0.37, 10.333], [9.125, 3.675, 2.463], [2.865, 1.875, 7.975], [9.866, 9.965, 4.236], [2.128, 9.17, 9.856], [8.329, 7.512, 5.182], [5.48, 0.178, 0.606], [6.176, 8.459, 1.884], [9.928, 8.037, 0.241], [3.479, 0.911, 3.021], [7.299, 1.764, 0.985], [0.86, 3.043, 6.673], [1.363, 3.214, 3.796], [10.296, 1.405, 8.277], [3.576, 8.5, 7.029], [5.876, 2.092, 3.93], [1.478, 5.538, 5.504], [4.889, 8.302, 10.406], [1.904, 1.879, 1.448], [7.073, 6.559, 10.988], [7.005, 4.791, 8.699], [4.04, 4.957, 6.47], [10.287, 9.775, 9.273], [10.632, 5.362, 0.573], [0.039, 10.865, 0.659], [10.021, 4.316, 8.172], [4.19, 3.547, 9.902], [5.427, 10.388, 3.398], [3.213, 1.284, 10.536], [10.747, 2.392, 0.487], [6.562, 2.259, 9.558], [8.678, 10.041, 1.706], [8.153, 2.518, 7.044], [3.653, 2.251, 4.987], [3.857, 7.422, 1.623], [0.58, 6.238, 9.201], [9.947, 4.071, 5.273], [4.263, 2.642, 1.409], [1.376, 9.442, 5.312], [8.517, 4.112, 10.805], [7.255, 9.485, 10.534], [5.103, 0.185, 9.159], [5.372, 2.722, 7.226], [6.623, 4.508, 5.312], [0.869, 0.229, 3.267], [3.668, 8.373, 4.014], [6.716, 3.975, 2.462], [2.985, 6.356, 9.988], [3.961, 4.397, 3.707], [7.333, 10.991, 8.407], [7.642, 7.769, 8.067], [11.084, 5.576, 3.22], [1.228, 10.716, 7.659], [9.814, 1.377, 2.679], [5.963, 8.942, 5.753], [10.376, 1.284, 5.62], [1.44, 7.11, 0.759], [2.486, 4.586, 1.276], [9.082, 9.853, 6.765], [7.885, 0.775, 4.078], [4.037, 10.901, 5.592], [8.88, 7.144, 2.511], [0.512, 8.12, 2.815], [10.21, 7.306, 7.329], [3.298, 9.924, 1.273], [1.515, 3.815, 10.036]], "Ta": [[7.567, 2.326, 2.679], [2.998, 7.947, 10.955], [4.922, 3.821, 5.38], [9.229, 10.95, 8.321], [6.808, 0.466, 10.336], [10.071, 2.964, 6.995]], "Ti": [[0.521, 9.62, 3.808], [4.356, 1.882, 8.87], [9.529, 9.894, 0.241], [2.841, 3.239, 0.113], [3.843, 0.728, 1.096], [4.429, 9.042, 2.395], [1.226, 5.604, 10.698], [10.453, 7.061, 1.734], [3.053, 2.861, 3.066]]}}, "structure_relaxed_by_dft": {"cubic_cell_side_angstrom": 11.086, "positions_angstrom": {"Ge": [[9.656, 0.772, 4.186], [0.342, 4.327, 4.33], [6.768, 3.314, 7.912], [4.749, 0.699, 4.286], [6.484, 8.139, 0.226], [8.955, 7.95, 6.693], [0.457, 0.99, 1.712], [9.737, 3.719, 0.821], [4.178, 9.049, 5.629]], "La": [[1.553, 5.007, 7.58], [8.152, 5.347, 4.051], [0.845, 1.465, 9.536], [1.665, 0.96, 5.909], [7.715, 9.258, 3.686], [6.266, 4.365, 10.974], [2.43, 6.271, 3.133], [5.896, 8.976, 8.161], [1.109, 8.737, 7.914], [9.172, 6.241, 9.47]], "O": [[8.873, 0.32, 10.276], [8.926, 3.507, 2.415], [2.841, 1.46, 7.928], [9.925, 10.104, 4.169], [2.204, 9.096, 9.933], [8.42, 7.438, 5.12], [5.499, 0.164, 0.499], [6.252, 8.476, 1.938], [10.02, 7.971, 0.359], [3.564, 0.852, 2.959], [7.215, 1.835, 0.823], [0.775, 2.898, 7.032], [1.378, 2.95, 3.896], [9.751, 1.698, 8.374], [3.511, 8.515, 7.146], [5.815, 2.097, 3.953], [1.326, 5.424, 5.266], [4.941, 8.232, 10.41], [1.982, 1.891, 1.443], [7.172, 6.603, 10.972], [6.873, 4.845, 8.671], [3.685, 4.934, 6.543], [9.958, 9.349, 9.238], [10.608, 5.303, 0.522], [0.175, 10.874, 0.426], [10.026, 4.542, 7.966], [4.282, 3.438, 9.845], [5.508, 10.341, 3.48], [3.171, 1.274, 10.469], [10.746, 2.353, 0.458], [6.638, 2.226, 9.381], [8.798, 10.033, 1.686], [7.951, 2.893, 6.715], [3.611, 2.164, 4.982], [3.985, 7.354, 1.727], [0.602, 6.357, 9.354], [9.906, 3.956, 5.127], [4.318, 2.594, 1.387], [1.319, 9.628, 5.56], [8.542, 4.1, 10.711], [7.279, 9.474, 10.49], [5.179, 0.124, 9.077], [5.236, 2.727, 7.177], [6.269, 4.744, 5.28], [1.151, 10.916, 3.03], [3.563, 8.39, 4.084], [6.531, 4.139, 2.383], [3.04, 6.291, 10.097], [3.817, 4.318, 3.73], [7.449, 10.925, 8.319], [7.804, 7.607, 7.978], [0.006, 5.296, 2.926], [0.379, 10.971, 7.873], [10.401, 1.595, 2.87], [5.911, 8.827, 5.779], [10.23, 1.295, 5.725], [1.509, 7.071, 0.913], [2.54, 4.582, 1.234], [9.083, 9.742, 6.646], [7.984, 0.958, 3.778], [3.985, 10.85, 5.62], [8.839, 6.976, 2.534], [0.454, 7.895, 3.097], [10.479, 7.274, 7.179], [3.411, 9.806, 1.289], [1.585, 3.808, 9.965]], "Ta": [[7.234, 2.424, 2.551], [3.071, 7.922, 11.038], [4.679, 3.859, 5.492], [9.391, 10.807, 8.225], [6.932, 0.47, 10.219], [9.878, 3.007, 6.965]], "Ti": [[0.577, 9.496, 3.944], [4.323, 1.72, 8.814], [9.64, 9.832, 0.199], [3.022, 3.235, 0.104], [3.873, 0.633, 1.003], [4.481, 8.98, 2.502], [1.334, 5.568, 10.793], [10.453, 6.937, 1.825], [3.056, 2.739, 3.057]]}}, "run_times": ["melt and quench on the learned potential PET-MAD-S 1.6 (with VASP's single points, to correct its pressure), 6 runs (99 to 100 atoms): 6,212 to 7,509 s each on 4 vCPUs (AMD EPYC, Intel Xeon).", "r²SCAN+rVV10 relaxation in VASP, 6 runs (99 to 100 atoms): 1,158 to 5,233 s each on 16 vCPUs (AMD EPYC, Intel Xeon).", "r²SCAN response to a field in VASP, 4 runs (99 to 100 atoms): 2,349 to 5,029 s each on 16 vCPUs (AMD EPYC, Intel Xeon).", "r²SCAN+rVV10 force constants in VASP, 4 runs (99 to 100 atoms): 1,525 to 3,228 s each on 16 vCPUs (AMD EPYC).", "r²SCAN+rVV10 elastic constants in VASP, 6 runs (99 to 100 atoms): 2,865 to 4,797 s each on 16 vCPUs (AMD EPYC, Intel Xeon).", "HSE06 levels in VASP, 4 runs (99 to 100 atoms): 313 to 552 s each on 16 vCPUs (AMD EPYC, Intel Xeon).", "r²SCAN optical spectrum in VASP, 4 runs (99 to 100 atoms): 1,183 to 2,074 s each on 16 vCPUs (AMD EPYC, Intel Xeon)."]}